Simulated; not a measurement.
{"formula": "SrLuCuTe3", "space_group": "Cmcm", "property": "effective masses", "method": {"name": "r²SCAN+rVV10 without spin–orbit coupling or phonons, as the bare bands' conductivity masses, averaged over each edge's carriers at 300 K", "program": "The DFT code and BoltzTraP2 26.3.1", "known_error": "In our tests against HSE06 with spin–orbit coupling, r²SCAN's mean masses were 8% off for the electrons of 12 semiconductors and 13% off for the holes of nine, which were mostly too light."}, "notes": ["A carrier's mass is the harmonic mean over directions.", "The distance to the next band is the least at one k-point, among the states within 0.1 eV of the edge.", "Spin–orbit coupling on its heavy atoms can change the masses markedly.", "Coordinates of k are in the reciprocal axes of the conventional cell.", "The remaining notes are on the crystal's structure and ground state.", "r²SCAN+rVV10 puts Cu's and Ag's filled d levels too high, so such a compound's gap is typically 0.6 to 1.1 eV too narrow, and can close.", "With spin–orbit coupling a gap in r²SCAN+rVV10 is usually too narrow, so it needn't be nearer the real one than the gap without."], "values": {"electron_mass_mₑ": 0.48, "electron_masses_by_direction_mₑ": {"along a": 0.25, "along b": 0.89, "along c": 0.91}, "electron_density_of_states_mass_mₑ": 0.59, "effective_density_of_conduction_states_at_300_K_per_cm3": 1.1e+19, "conduction_bottom_at": "zone-boundary point k = (0, 1, 0)", "distance_to_the_next_conduction_band_eV": 0.35, "hole_mass_mₑ": 0.51, "hole_masses_by_direction_mₑ": {"along a": 0.31, "along c": 0.57, "along b": 1.1}, "hole_density_of_states_mass_mₑ": 0.64, "effective_density_of_valence_states_at_300_K_per_cm3": 1.3e+19, "valence_top_at": "Γ", "distance_to_the_next_valence_band_eV": 0.01}, "structure": {"cell": {"a": 4.286, "b": 14.38, "c": 11.127}, "sites": [["Sr", "4c", 0, 0.245, 0.25], ["Lu", "4a", 0, 0, 0], ["Cu", "4c", 0, 0.5303, 0.25], ["Te", "4c", 0, 0.9222, 0.25], ["Te", "8f", 0, 0.3605, 0.5614]], "relaxed_in": "r²SCAN+rVV10", "starting_structure": "a calculated one from the Open Quantum Materials Database"}, "ground_state": {"method": "r²SCAN+rVV10", "program": "dft", "energy_above_hull_meV_per_atom": 0, "magnetic_order": "none"}, "run_times": {"this_property": ["r²SCAN+rVV10 single point with band energies, 6 runs (12 atoms, 80 k-points): from 20 s (bands at 42 k-points) to 36 s (bands at 320 k-points) on 16 vCPUs (Intel Xeon), summing to 2.9 min.", "BoltzTraP2, band interpolation and Boltzmann transport (12 atoms, 6 bands, 623 irreducible k-points): 17 s on 4 vCPUs (Intel Xeon).", "Together these used 48 vCPU-minutes."]}}